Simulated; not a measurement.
{"film": "amorphous In–Ga–Zn oxide (In:Ga:Zn = 2:3:1)", "defect": "one added H", "method": "Plane-wave PAW DFT in VASP 6.6.1, with the potentials In_d, Ga_d_GW, Zn, O and H, at 450 eV, in a periodic amorphous cell of about 72 metal atoms, made self-consistent at the one k-point (¼, ¼, ¼). Each run begins with a rough one in PBEsol, which in a charged cell gives a BRMIX warning, as it starts from neutral atoms. Every run is a single point at a structure that r²SCAN relaxed in our DFT code, in a cell that a learned potential had quenched. A defect's structure is a minimum from a search about one site. It needn't be the lowest there, nor its charge the stable one. The cell has one defect for about 100 O, and a uniform background cancels any charge. Its O are matched to the perfect film's by the least movement, which also names any vacant site, and a distance from the defect is from the nearest of that site and its H. r²SCAN and LAK are meta-GGAs, and HSE06 is a screened hybrid. A quadrupole coupling, as NMR sees it, is C_Q = eQV_zz/h, where V_zz is the largest principal value in size of the electric field gradient at the nucleus, with the atoms at rest and no spin. η is that tensor's asymmetry, from 0 to 1, and near 1 the sign of C_Q means little. Q is 2.85783 for ²H, −25.58 for ¹⁷O, 772 for ¹¹⁵In, 107 for ⁷¹Ga and 122 for ⁶⁷Zn, in mb (Pyykkö, Mol. Phys. 116, 1328, 2018), the last good to 8%. The cores are frozen, so their polarisation is left out. The atoms described are any H, any hydroxyl's O, the nearest metal to any H on metal and, where electrons are trapped, the nearby metal or pair of metals whose spheres gain most s electrons in r²SCAN. Beside an H, those must also match the metals that hold the electrons in our DFT code. If that leaves no O or no metal, the most changed one is added, which is that within 4 Å whose 1s level the defect moves most, up or down. In, Ga and Zn count as bonded to O within 2.65, 2.35 and 2.5 Å, and to H within 2.45, 2.2 and 2.25, and H to O within 1.3.", "film's_making": "The film is modelled by 8 cubic, periodic and stoichiometric cells of 174 atoms, with no surface and no hydrogen of their own. A learned potential cooled each from a melt, at 10 K/ps from 1,900 to 700 K, at no pressure. r²SCAN relaxed the cells to zero pressure, though a cube keeps a shear stress of about 1 GPa, and aged them: it put a vacancy (neutral, and +2) or a proton at each O, or a hydride beside each metal atom, relaxed, undid that and relaxed again, and kept any form that was over 0.04 eV lower with no O–O or metal–metal bond. A wider search can still find lower ones. A sputtered or ALD film isn't made so, and its structure may differ.", "known_errors": "Against PySCF's r²SCAN with all electrons in 11 small molecules, the gradients at In, Ga and Zn were on average 10 to 12% too small with the usual potentials, and 2 to 4% with semicore ones, which free the next s and p shells. With either they were about 4% too small at O, and 3% too large at H. In four cells of amorphous InGaZnO₄, semicore potentials raised In's by 10%, Ga's by 9% and Zn's by 4%. No value here is corrected for that. In five defects' cells with the usual potentials, a cutoff of 600 eV or four k-points moved an element's in r²SCAN by under 1% on average. No larger cell was tried, and no second code has repeated a film.", "lab_check": "Against seven measured couplings of Zn, Ga and O in crystalline oxides and hydroxides, r²SCAN's median miss was 20%, which misses our bar of 15%, LAK's 20% and HSE06's 18%. r²SCAN's were 20 to 26% too small at three Ga, 43% at the one Zn, and up to 17% too large at three O. With semicore potentials, which we tried afterwards, its median miss was 18%. We found none at In or H, or in a film.", "series": "Quadrupole couplings: added H atoms in amorphous In–Ga–Zn oxide (In:Ga:Zn = 2:3:1)", "cell": {"name": "cell 3, site 101", "atoms_with_no_defect": "In24 Ga36 Zn12 O102", "side_Å": 12.95, "film's_density_g/cm³": 5.81}, "charge": "−1", "hydrogen_is": "H on metal", "atoms_within_4_Å_of_the_defect_or_described_below,_by_their_numbers_in_this_cell,_xyz_in_Å": "H 174: 0.00 0.00 0.00; Ga 32: 0.84 -1.37 0.56; Zn 68: -0.58 0.66 -1.53; O 101: 0.91 -2.04 -1.26; O 134: -1.33 2.14 -0.49; O 90: 2.03 -0.38 1.56; O 105: -0.49 -1.74 1.90; Ga 56: -2.05 -1.53 0.84; O 108: -2.07 -1.44 -0.99; O 143: 1.06 1.42 -2.18; Ga 43: 1.42 1.12 2.46; In 13: 1.56 2.69 -0.64; O 87: -2.67 -0.07 1.79; Zn 66: -0.81 -2.44 -2.21; O 154: -0.30 1.53 3.02; O 76: 1.84 2.59 1.48; O 141: -1.77 0.24 -3.05; In 2: -3.00 1.71 0.77; O 80: 1.58 -3.19 0.97; In 4: -1.46 -0.15 3.53; Ga 52: 2.49 -2.00 -2.22; Ga 41: -3.32 -0.35 -2.15", "about_this_form": ["This form came from a search for H on metal, which usually isn't the lowest at this charge: in r²SCAN a hydroxyl beside a metal–metal bond is often lower."], "nuclei": [{"nucleus": "²H of atom 174", "is": "an H on metal", "neighbours_(and_how_many_O_each_metal_has)": "Ga at 1.70 Å (4 O), Zn at 1.77 Å (3 O); nearest O at 2.57 and 2.57 Å", "C_Q_MHz": {"r²SCAN": 0.065, "LAK": 0.067, "HSE06": 0.067}, "η": {"r²SCAN": 0.14, "LAK": 0.14, "HSE06": 0.15}}, {"nucleus": "¹⁷O of atom 80", "is": "the most changed O within 4 Å", "neighbours_(and_how_many_O_each_metal_has)": "Ga at 1.84 Å (4 O), Ga at 1.86 Å (4 O), Ga at 2.00 Å (4 O)", "from_the_defect_Å": 3.69, "in_the_perfect_film": "Ga at 1.86 Å (4 O), Ga at 1.87 Å (4 O), Ga at 1.89 Å (4 O)", "moved_from_there_Å": 0.08, "in_the_perfect_film_in_r²SCAN": {"C_Q_MHz": 5.18, "η": 0.62}, "C_Q_MHz": {"r²SCAN": 4.83, "LAK": 4.58, "HSE06": 4.97}, "η": {"r²SCAN": 0.68, "LAK": 0.71, "HSE06": 0.68}}, {"nucleus": "⁷¹Ga of atom 32", "is": "the nearest metal to an H on metal", "neighbours": "O at 1.85, 1.92, 1.94 and 2.00 Å; H at 1.70 Å; nearest metal Ga at 2.90 Å", "from_the_defect_Å": 1.7, "in_the_perfect_film": "O at 1.82, 1.82, 1.85 and 1.89 Å; nearest metal Ga at 3.02 Å", "moved_from_there_Å": 0.17, "in_the_perfect_film_in_r²SCAN": {"C_Q_MHz": 16.5, "η": 0.88}, "C_Q_MHz": {"r²SCAN": 10.5, "LAK": 10.6, "HSE06": 10.7}, "η": {"r²SCAN": 0.6, "LAK": 0.57, "HSE06": 0.64}}], "other_atoms_within_4_Å": {"columns": "the atom (and its neighbours), its distance from the defect in Å, C_Q in MHz in the perfect film in r²SCAN, the same here in r²SCAN, LAK and HSE06, and η here in r²SCAN", "rows": ["Zn 68 (3 O and 1 H, was 4 O) 1.77 29.2 16.2 16.5 16.4 0.21", "O 101 (Ga2Zn) 2.57 5.10 5.66 5.44 5.78 0.33", "O 134 (In2Zn) 2.57 2.84 2.61 -2.32 2.89 0.96", "O 90 (InGa2) 2.59 4.88 5.01 4.65 5.25 0.65", "O 105 (InGa2Zn, was InGa2) 2.62 4.40 4.26 4.02 4.42 0.87", "Ga 56 (4 O) 2.69 -13.3 -14.7 -14.9 -15.5 0.72", "O 108 (Ga2Zn, was Ga2Zn2) 2.71 -3.29 4.85 4.63 4.99 0.82", "O 143 (In2Zn) 2.80 6.87 6.56 6.08 6.81 0.72", "Ga 43 (4 O) 3.06 23.1 24.4 24.3 25.1 0.35", "In 13 (5 O, was 4 O) 3.17 -355 -338 -334 -361 0.19", "O 87 (In2Ga) 3.22 3.79 4.15 3.79 4.37 0.31", "Zn 66 (4 O, was 5 O) 3.39 -9.3 26.4 27.0 26.3 0.07", "O 154 (InGa2) 3.40 5.75 5.88 5.43 6.13 0.45", "O 76 (InGaZn) 3.51 6.15 6.26 5.84 6.46 0.51", "O 141 (Ga2Zn) 3.53 4.40 4.89 4.58 5.03 0.77", "In 2 (6 O) 3.54 -254 -235 -234 -246 0.17", "In 4 (6 O) 3.83 224 225 225 237 0.36", "Ga 52 (4 O) 3.90 13.4 -8.9 -8.9 -9.3 0.74", "Ga 41 (5 O) 3.98 7.1 6.8 7.0 7.1 0.91"]}, "run_times": ["r²SCAN ground state, with core levels and field gradients, in VASP, 2 runs (174 to 175 atoms): 784 to 798 s each on 16 vCPUs (AMD EPYC).", "LAK ground state, with core levels and field gradients, in VASP (175 atoms): 803 s on 16 vCPUs (AMD EPYC).", "HSE06 ground state, with core levels and field gradients, in VASP (175 atoms): 2,934 s on 16 vCPUs (Intel Xeon)."]}